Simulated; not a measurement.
{"formula": "La8Ge3SbTe4", "space_group": "R-3m", "property": "plasma frequency and Fermi velocity", "method": {"name": "r²SCAN+rVV10", "program": "The DFT code and BoltzTraP2 26.3.1", "known_error": "In our tests on 28 metals, its plasma frequencies missed the measured ones by 13% in the median and were mostly too high, most of all in the magnets Fe and FeSn, at 1.7 and 2.6 times the measured."}, "notes": ["BoltzTraP2 interpolated the bands from 116 irreducible k-points. The sums over the Fermi surface are at 300 K, without spin–orbit coupling. The plasma frequency is Drude's, unscreened. All electrons are taken to have one mean free path λ, which isn't calculated. Correlations that make electrons heavier are left out."], "values": {"plasma_frequency_eV": 2.33, "rms_fermi_velocity_1e5_m_per_s": 5.77, "resistivity_times_mean_free_path_1e-16_ohm_m2": 52.4, "lowest_plasma_frequency_eV": 2.3, "highest_plasma_frequency_eV": 2.35, "resistivity_times_mean_free_path_along_best_axis_1e-16_ohm_m2": 51.9, "resistivity_times_mean_free_path_along_worst_axis_1e-16_ohm_m2": 53.5}, "structure": {"cell": {"a": 9.033, "c": 22.419}, "sites": [["La", "6c", 0, 0, 0.2416], ["La", "18h", 0.1619, 0.8381, 0.0904], ["Ge", "9d", 0.5, 0, 0.5], ["Sb", "3b", 0, 0, 0.5], ["Te", "3a", 0, 0, 0], ["Te", "9e", 0.5, 0, 0]], "relaxed_in": "r²SCAN+rVV10", "starting_structure": "a calculated one from the Alexandria database"}, "ground_state": {"method": "r²SCAN+rVV10", "program": "dft", "energy_above_hull_meV_per_atom": 0, "magnetic_order": "none"}, "notes_on_the_results": {"notes": ["The plasma frequency is 2.35 eV in the ab plane and 2.30 along c, with a root mean square of 2.33. On their own k-mesh, these sums have 0.21 states per eV and atom at the Fermi level.", "The resistivity times λ is 51.9 × 10⁻¹⁶ Ω m² in the ab plane and 53.5 along c, with a harmonic mean of 52.4."]}, "run_times": {"this_property": ["r²SCAN+rVV10 single point with band energies, 5 runs (16 atoms, 108 k-points): from 14 s (bands at 19 k-points) to 89 s (bands at 320 k-points) on 16 vCPUs (AMD EPYC), summing to 3.8 min.", "BoltzTraP2, band interpolation and Boltzmann transport, 3 runs (16 atoms, 3 bands): from 3 s (19 irreducible k-points) to 3 s (116 irreducible k-points) on 4 vCPUs (AMD EPYC), summing to 9 s.", "Together these used 62 vCPU-minutes."]}}